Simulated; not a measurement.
{"formula": "ZrNb2Al2", "space_group": "P4/mbm", "property": "electric field gradients and quadrupole couplings", "method": {"name": "r²SCAN", "program": "our DFT code", "known_error": "In our tests on 74 crystals, 83 quadrupole couplings of various elements lay typically 10% from the measured ones, and within 25% four times in five, though small ones can be far off."}, "notes": ["The gradients are for atoms at rest. Vzz is the tensor's principal value of largest size. A coupling is the size of eQVzz/h, for the isotope's tabulated quadrupole moment Q (Stone, IAEA, INDC(NDS)-0833, 2021)."], "caution": "Some of these results are doubtful; see the notes after them.", "values": {"sites": {"Zr": {"Vzz_1e21_V_per_m2": 3.35, "asymmetry": 0.0, "isotope": "91Zr", "quadrupole_coupling_size_MHz": 14.3, "highest_NQR_line_MHz": 4.28}, "Nb": {"Vzz_1e21_V_per_m2": -7.41, "asymmetry": 0.37, "isotope": "93Nb", "quadrupole_coupling_size_MHz": 57.3, "highest_NQR_line_MHz": 9.45}, "Al": {"Vzz_1e21_V_per_m2": 0.94, "asymmetry": 0.23, "Vzz_axis": "along c", "isotope": "27Al", "quadrupole_coupling_size_MHz": 3.32, "highest_NQR_line_MHz": 0.985}}}, "structure": {"cell": {"a": 7.236, "c": 3.457}, "sites": [["Zr", "2a", 0, 0, 0], ["Nb", "4h", 0.174, 0.674, 0.5], ["Al", "4g", 0.3772, 0.8772, 0]], "relaxed_in": "r²SCAN", "starting_structure": "a calculated one from the Alexandria database"}, "ground_state": {"method": "r²SCAN", "program": "our DFT code", "energy_above_hull_meV_per_atom": 63, "magnetic_order": "none"}, "repeats": [{"of": "a calculation of field gradients", "report": ["Electric field gradients at Al, by VASP in r²SCAN, for the crystal at rest. Vzz is the tensor's principal value of largest size, in 10²¹ V/m², and η its asymmetry. C_Q is the size of eQVzz/h, for ²⁷Al, which has spin 5/2 and Q = +146.6 mb. Every atom is held where it was in our DFT code's calculation of the field gradients.", "Al: Vzz = +1.04 along c and η = 0.04, so ²⁷Al has C_Q = 3.69 MHz and its highest NQR line at 1.11 MHz.", "Vzz at other sites: Zr +3.36, Nb −7.53.", "In our tests in r²SCAN, gradients of over 10²¹ V/m² differed between the two codes by 2.5% in the median, and by 14% or more at one site in ten.", "The number of sites follows from the structure, which the repeat holds, so it isn't checked."]}], "notes_on_the_results": {"notes": ["By Löwdin's projections, Al's p orbital along the axis of Vzz holds 0.78 electrons, and the two across it 0.82 each on average. These counts move charge from anions to cations, so they compare only between sites with like neighbours, and to about 0.03 electron. In our tests an imbalance of under 0.2 electron followed the gradient poorly.", "At Zr and Nb, a coarser mesh of k-points may change the gradient by up to a quarter, or by 0.04 × 10²¹ V/m² where it is small."]}, "run_times": {"this_property": ["Our DFT code, r²SCAN single point with electric field gradients, 2 runs (10 atoms): 7 s (1,078 k-points) and 12 s (2,048 k-points) on 16 vCPUs (AMD EPYC).", "Our DFT code, r²SCAN single point (10 atoms, 504 k-points): 18 s on 4 vCPUs (AMD EPYC).", "Together these used 6.3 vCPU-minutes."]}}